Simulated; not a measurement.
{"formula": "La4PtSn", "space_group": "P2_1/m", "property": "magnetic ground state among collinear orders", "method": {"name": "r²SCAN", "program": "dft", "known_error": "On metals with no moment on V to Ni or in an f shell in our tests, it told rightly whether a magnet has a net moment or is an antiferromagnet in 4 of 7, gave moments to 7 of 18 that have no magnetic order, and made weak magnets' moments several times too large. Its competing phases and elements may have used any of our builds. Put on one zero, their energies agreed within 0.13 meV per atom in nine of ten, but about one magnetic run in fifty ended in another state."}, "notes": ["The moments are spins alone, and a site's is that within a sphere whose radius is about 0.4 of its atom's shortest bond.", "A label such as La1 counts that element's sites, in the structure's order.", "The values leave out spin–orbit coupling."], "caution": "Some of these results are doubtful; see the notes after them.", "values": {"magnetic_order": "antiferromagnetic", "kind_of_order_is_decided_in_this_method": true, "net_moment_μB_per_formula_unit": 0.0, "site_moments_μB": {"La1": [0.06, -0.06], "La2": [0.07, -0.07], "La3": [0.08, -0.08]}, "list_of_orders": [{"order": "the ground state's order", "energy_meV_per_magnetic_atom": -4.4}, {"order": "parallel spins", "energy_meV_per_magnetic_atom": 0}, {"order": "no moments", "energy_meV_per_magnetic_atom": 16.4}]}, "structure": {"cell": {"a": 6.595, "b": 7.212, "c": 8.438, "beta": 94.4}, "sites": [["La", "2e", 0.102, 0.25, 0.0681], ["La", "2e", 0.8535, 0.25, 0.6233], ["La", "4f", 0.3964, 0.5045, 0.7744], ["Pt", "2e", 0.6777, 0.25, 0.9441], ["Sn", "2e", 0.2887, 0.25, 0.4435]], "relaxed_in": "r²SCAN", "starting_structure": "a calculated one from the Alexandria database"}, "ground_state": {"method": "r²SCAN", "program": "dft", "energy_above_hull_meV_per_atom": 71}, "notes_on_the_results": {"notes": ["By their coarse meshes of k-points, the list's energies can be several meV off.", "The crystal's relaxation moved far from the starting structure.", "Spins are parallel out to 3.83 Å, and opposed in all of the La1–La3 pairs at 3.90 Å and in all of the La3–La3 pairs at 3.95 Å. DFT often gives a metal weak moments that the real one lacks, so this one's may not be real.", "This is the lowest state found from 11 collinear starts. The list's distances and energies, per La, are from rougher runs with fewer k-points, on the structure relaxed from parallel spins. With the two compared states relaxed and with the full k-points, this state lies 4.7 meV per La below parallel spins. Most of the moment lies outside the spheres of the atoms that count as magnetic, so these energies aren't couplings between those atoms' spins."]}}